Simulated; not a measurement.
{"formula": "BaMg2Sb2", "space_group": "P-3m1", "property": "point defect", "of": {"defect": "K on Ba's site"}, "method": {"name": "DD-RSH-CAM supercell at one k-point, with the atoms held where r²SCAN+rVV10 left them after a search in PBEsol, and corrected for its size", "program": "VASP 6.6.1, with our DFT code for the band gap and the permittivities, and pydefect 0.10.1 for the correction", "known_error": "Four deep acceptors' levels were 0.4 to 1.2 eV deeper than measured."}, "notes": ["Charges from +1 to −1 were calculated, in a supercell of 50 atoms whose images lie 11.6 Å apart. There, at one mean-value k-point, away from Γ, VASP relaxed eight defect structures with PBEsol, and then, with r²SCAN+rVV10, the best at each charge that the defect held. A relaxation stops, often at its first step in the second functional, once it is predicted to gain under 4 meV more in the first or 8 meV in the second, and that gain is counted. One that runs out of steps may have up to 50 meV left. The size correction (after Kumagai and Oba) uses a static permittivity of 13.7 to 15.5 by axis.", "Only the nearest neighbours are listed, so longer bonds may be left out.", "A shallow level's depth isn't the hybrid's own, since the model takes its mass and permittivity from the study in r²SCAN.", "The remaining notes are on the crystal's structure and ground state.", "Without spin–orbit coupling, a narrow gap in r²SCAN+rVV10 of a compound of Sb, Te, Hg or Tl can be too wide as well as too narrow.", "With spin–orbit coupling a gap in r²SCAN+rVV10 is usually too narrow, so it needn't be nearer the real one than the gap without."], "caution": "Some of these results are doubtful; see the notes after them.", "values": {"host_band_gap_eV": 1.46, "stable_charges": [0, -1], "transition_levels": [{"charges": "0/-1", "above_valence_band_eV": 0.03, "below_conduction_band_eV": 1.43, "kind": "shallow acceptor"}]}, "structure": {"cell": {"a": 4.773, "c": 8.145}, "sites": [["Ba", "1a", 0, 0, 0], ["Mg", "2d", "1/3", "2/3", 0.3764], ["Sb", "2d", "1/3", "2/3", 0.7316]], "relaxed_in": "r²SCAN+rVV10", "starting_structure": "a measured one from the Crystallography Open Database"}, "ground_state": {"method": "r²SCAN+rVV10", "program": "our DFT code", "energy_above_hull_meV_per_atom": 0, "magnetic_order": "none"}, "notes_on_the_results": {"notes": ["VASP then ran DD-RSH-CAM on two of the defect's structures and on the perfect cell, with the atoms held. Those are the states that were stable in r²SCAN or might become so, and the hybrid hasn't tested any other charge. The valence-band top is the perfect cell's highest level, moved by r²SCAN's step from its k-point to the true top, and the gap of 1.5 eV is DD-RSH-CAM's by our DFT code. These values leave out spin–orbit coupling, which narrows the ground state's gap by 0.21 eV. DD-RSH-CAM's share of exact exchange falls from 100% at short range to 11% at long range, which is the inverse of the crystal's electronic permittivity, and is half way between at 0.4 Å.", "As the Fermi level rises through the gap, the defect's charge goes from 0 to −1. (0/−1) is shallow: no deeper state of its hole was found, and a hydrogen-like model with a calculated band mass of 0.44 free-electron masses binds it by roughly 0.029 eV. No positive state was found to be stable in the gap.", "Counting from the valence-band top, the study from r²SCAN+rVV10's energies, in HSE06's gap of 1.4 eV, has (0/−1) shallow, about 0.029 eV from the valence-band top by a hydrogen-like model.", "At a charge of −1, it has 6 Sb at 3.55 Å and 6 Mg at 4.10 Å, where Ba had 6 Sb at 3.52 Å and 6 Mg at 4.12 Å.", "In DD-RSH-CAM some of the charge is in a band at a charge of 0, so that state is left out.", "These further numbers aren't settled. A state at a charge of 0 isn't counted, since some of the charge is in a band. If it is counted, then by DD-RSH-CAM's own states, at 0 and −1, (0/−1) lies 0.09 eV above the valence-band top. The energy of so spread a hole depends on the cell. At its one k-point, the perfect crystal's highest filled level lies 0.22 eV below the valence-band top, and the hole gains up to 0.18 eV by exchange with itself.", "The remaining notes are on the crystal's structure and ground state.", "Learned potentials relaxed some other structures of this formula and put them higher, and DFT didn't calculate them, so one may still be lower."]}, "run_times": {"this_property": ["Our DFT code, r²SCAN DFPT permittivity and Born charges with their ground state (5 atoms, 144 k-points, 726-point k-mesh for the density and further k-points of its own for the field's response): 1.8 min on 4 vCPUs (AMD EPYC).", "Our DFT code, RPA@r²SCAN dielectric matrix at one q-point with its ground state (5 atoms, 4 k-points, 670 empty bands, 150 eV screening cutoff): 7 s on 16 vCPUs (AMD EPYC).", "Our DFT code, DD-RSH-CAM single point (5 atoms, 144 k-points): 36 s on 16 vCPUs (AMD EPYC).", "Our DFT code, DD-RSH-CAM's screened stand-in single point with band energies (5 atoms, 144 k-points, bands at 2 k-points): 62 s on 16 vCPUs (AMD EPYC).", "Our DFT code, r²SCAN single point, 2 runs (5 atoms): 6 s (75 k-points) and 9 s (288 k-points) on 4 vCPUs.", "Our DFT code, r²SCAN single point with band energies, 3 runs (5 atoms, 75 k-points): from 7 s (bands at 18 k-points) to 12 s (bands at 68 k-points) on 4 vCPUs (AMD EPYC), summing to 30 s.", "Our DFT code, HSE06 single point with band energies (5 atoms, 144 k-points, bands at 2 k-points): 50 s on 16 vCPUs (AMD EPYC).", "Our DFT code, r²SCAN single point with band energies (5 atoms, 144 k-points, bands at 4 k-points): 7 s on 4 vCPUs (AMD EPYC).", "Our DFT code, r²SCAN DFPT Γ-point phonons, permittivity and Born charges with their ground state (5 atoms, 144 k-points, 405-point k-mesh for the density and further k-points of its own for the field's response): 33 s on 16 vCPUs (AMD EPYC).", "pydefect, finite-size charge corrections, 8 runs: 2 to 3 s each on 4 vCPUs, summing to 19 s.", "Its runs, timed or not, include those on the perfect crystal, and the semilocal search for the defect's structures."]}}